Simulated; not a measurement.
{"formula": "Ta5Nb4Pt", "space_group": "P4/mmm", "property": "orbital make-up of the electronic states", "method": {"name": "r²SCAN, with Löwdin's projections of the states", "program": "our DFT code", "known_error": "In our tests on 61 crystals, our DFT code and VASP agreed within 0.05 eV on a centre and 1 point on a share nine times in ten, but another choice of orbitals often changes a share by 10 to 60% of itself, and typically moves a centre by 0.1 eV, or by 0.3 for an early metal's d and 0.7 for a metal's p."}, "notes": ["Our DFT code projects the states on free atoms' orbitals, made orthogonal by Löwdin's method, and our own script averages over energy, so counts and shares are approximate.", "A shell's centre is the mean energy of the middle 80% of its filled states, over all its element's atoms, and its marks are the means around their 10% and 90% points. Its count includes its share of the bonds, so a formally empty shell has one too.", "Energies are from the Fermi level, and states are counted down to −12 eV, or −17 for Ta 5d and Nb 4d. A shell may have gaps between its marks, so its centre is a mean and needn't be a level. Weight in a distant band can pull a mark far out, and the centre too.", "Densities of states are of both spins, and are converged to about 5%, except beside narrow peaks and in dips. Those at the Fermi level are averaged over about 0.1 eV, so beside a steep edge they take in its tail.", "The rest of the states lies in shells that aren't named, such as most elements' outer s, or in no orbital, as between the atoms. Most metals' empty p shells aren't projected on, so their neighbours' counts and shares take in part of that weight.", "These states are calculated without spin–orbit coupling, which would split Pt 5d and Ta 5d."], "structure": {"cell": {"a": 3.307, "c": 16.192}, "sites": [["Ta", "1a", 0, 0, 0], ["Ta", "2g", 0, 0, 0.2053], ["Ta", "2g", 0, 0, 0.4025], ["Nb", "2h", 0.5, 0.5, 0.1013], ["Nb", "2h", 0.5, 0.5, 0.3051], ["Pt", "1d", 0.5, 0.5, 0.5]], "relaxed_in": "r²SCAN", "starting_structure": "a calculated one from the Alexandria database"}, "values": {"filled_shells": {"Ta 5d": {"electrons_per_atom": 3.9, "centre_eV": -1.89, "lower_mark_eV": -4.4, "upper_mark_eV": -0.4}, "Nb 4d": {"electrons_per_atom": 4.3, "centre_eV": -1.76, "lower_mark_eV": -3.7, "upper_mark_eV": -0.4}, "Pt 5d": {"electrons_per_atom": 8.8, "centre_eV": -4.39, "lower_mark_eV": -5.7, "upper_mark_eV": -1.9}}, "states_at_the_fermi_level_per_eV_per_atom": 1.04, "mean_states_per_eV_per_atom_in_ranges_from_the_fermi_level": {"−1.5 to 0 eV": 1.26, "−0.3 to 0 eV": 1.21, "0 to 0.3 eV": 0.87, "0 to 1.5 eV": 0.71}, "shares_at_the_fermi_level_percent": {"Ta 5d": 43, "Nb 4d": 38, "Pt 5d": 3, "the rest": 16}, "states_at_the_fermi_level_per_eV_per_atom_of_its_element": {"Ta 5d": 0.9, "Nb 4d": 0.98, "Pt 5d": 0.32}}, "ground_state": {"method": "r²SCAN", "program": "our DFT code", "energy_above_hull_meV_per_atom": 64, "magnetic_order": "none"}, "notes_on_the_results": {"notes": ["Within 1.5 eV of the Fermi level the density of states, per eV and atom and averaged over about 0.1 eV, is highest (1.46) at the lower end of that range. Within 1.5 eV of the Fermi level it is lowest (0.35) at the upper end of that range."]}, "run_times": {"this_property": ["Our DFT code, r²SCAN single point with density of states (10 atoms, 363 k-points, 1,600-point k-mesh for the density of states): 21 s on 16 vCPUs (AMD EPYC)."]}}